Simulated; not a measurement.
{"formula": "AgVO2F2", "space_group": "P2_1/m", "property": "dielectric response", "method": {"name": "r²SCAN perturbation theory, at 0 K", "program": "dft"}, "notes": ["In our tests on crystals that have gaps under 1.5 eV and no Pb or Bi, the electronic permittivity was up to 40% off.", "The indices and the reflectance, at normal incidence, hold well below the gap and above the vibrations, and the polarisability is by Clausius and Mossotti's relation. A single permittivity is a mean over directions, and the single index and the reflectance follow from the mean electronic permittivity. The principal indices are listed lowest first, and the birefringence is their spread.", "Tensors have x along a and y in the plane of a and b, and a Born tensor is that of the atom at its site's listed position, with a row for each direction of the field. An element's sites are numbered in the structure's order.", "The listed frequencies are harmonic, at Γ and transverse, with each degenerate set given once, and a negative one is imaginary. Stability away from Γ wasn't calculated.", "The remaining notes are on the crystal's structure and ground state.", "r²SCAN puts Cu's and Ag's filled d levels too high, so such a compound's gap is typically 0.8 to 1.5 eV too narrow, and can close."], "caution": "Some of these results are doubtful; see the notes after them.", "structure": {"cell": {"a": 6.589, "b": 3.515, "c": 7.101, "beta": 107.29}, "sites": [["Ag", "2e", 0.1159, 0.25, 0.2529], ["V", "2e", 0.3678, 0.25, 0.7978], ["O", "2e", 0.2068, 0.25, 0.5789], ["O", "2e", 0.5908, 0.25, 0.1302], ["F", "2e", 0.1432, 0.25, 0.9201], ["F", "2e", 0.6196, 0.25, 0.7355]], "relaxed_in": "r²SCAN", "starting_structure": "a calculated one from the Open Quantum Materials Database"}, "values": {"static_permittivity": null, "electronic_permittivity": 4.91, "ionic_permittivity": null, "refractive_index": 2.22, "principal_refractive_indices": [2.033, 2.114, 2.475], "birefringence": 0.442, "reflectance_below_the_gap": 0.143, "electronic_polarisability_Å3_per_formula_unit": 10.6, "static_permittivity_tensor": null, "electronic_permittivity_tensor": [[4.2, 0, 0.14], [0, 6.13, 0], [0.14, 0, 4.4]], "born_charges_e": [{"site": "Ag", "mean": 1.32, "tensor": [[1.48, 0, 0.15], [0, 1.27, 0], [-0.1, 0, 1.22]]}, {"site": "V", "mean": 5.93, "tensor": [[4.52, 0, -0.17], [0, 9.23, 0], [0, 0, 4.05]]}, {"site": "O1", "mean": -1.14, "tensor": [[-0.94, 0, -0.56], [0, -0.62, 0], [-0.49, 0, -1.86]]}, {"site": "O2", "mean": -3.28, "tensor": [[-0.91, 0, -0.18], [0, -7.31, 0], [-0.28, 0, -1.61]]}, {"site": "F1", "mean": -1.56, "tensor": [[-2.15, 0, 0.43], [0, -1.31, 0], [0.5, 0, -1.22]]}, {"site": "F2", "mean": -1.28, "tensor": [[-2.0, 0, 0.34], [0, -1.25, 0], [0.37, 0, -0.58]]}], "infrared_active_frequencies_cm-1": [-99, 85, 104, 111, 191, 231, 241, 248, 332, 346, 400, 441, 459, 557, 972], "permittivity_that_each_adds": null, "other_optical_frequencies_cm-1": [-86, 48, 55, 76, 113, 152, 186, 195, 224, 237, 254, 291, 364, 454, 482, 538, 568, 1015], "highest_polar_longitudinal_frequency_cm-1": 1011}, "ground_state": {"method": "r²SCAN", "program": "dft", "energy_above_hull_meV_per_atom": 9, "magnetic_order": "none"}, "notes_on_the_results": {"notes": ["The least direct gap is only 1.40 eV in r²SCAN, whose gaps are usually too narrow, so the electronic permittivity and the figures that grow with it may be too large. In our tests r²SCAN's ε∞ was 7% above measurement in GaAs, but 29% in Cu₂O, whose band edge has d states.", "The static permittivity is too unsure to count as a result. A vibration at Γ is imaginary, at 99i cm⁻¹, so in r²SCAN the crystal would distort, unless zero-point motion or heat holds it. The ions' response holds only at a minimum. Moving the atoms along the vibration at 99i cm⁻¹ would lower the space group to P2_1. From the electrons and the real vibrations alone, the static permittivity would be 56.4 along b, and from 7.07 to 13.5 in the plane of a and c, with a mean of 25.7. That leaves out a polar vibration that came out imaginary or at zero, so a real crystal's value may be far higher for a field along that vibration's dipole.", "The lowest optical vibration's kinetic energy is 54% V, 23% F and 14% O, and the highest one's 75% O and 25% V.", "By site, the lowest vibration's kinetic energy is 54% V, 13% F1 and 12% O1.", "The structure's symmetry forbids piezoelectricity."], "on_the_method": {"known_error": "In our tests against measurements, in r²SCAN, electronic permittivities under 5, in transition metals' compounds, were typically 10% off (4 crystals)."}}, "run_times": {"this_property": ["r²SCAN DFPT Γ-point phonons, permittivity and Born charges with their ground state (12 atoms, 144 k-points, further k-points of its own for the field's response): 89 s on 16 vCPUs (Intel Xeon)."]}}